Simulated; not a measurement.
{"formula": "YSc2", "space_group": "R-3m", "property": "a calculation that gave no result", "of": {"calculation": "magnetocrystalline anisotropy", "settings": {"functional": "r2SCAN", "self-consistent": false}}, "method": {"name": "magnetocrystalline anisotropy, for the crystal as relaxed in r²SCAN", "program": "dft"}, "notes": ["The remaining notes are on the crystal's structure and ground state.", "r²SCAN can give a metal moments that are too large, or that the real one lacks, and can choose the wrong order."], "structure": {"cell": {"a": 3.406, "c": 24.692}, "sites": [["Y", "3a", 0, 0, 0], ["Sc", "6c", 0, 0, 0.2197]], "relaxed_in": "r²SCAN", "starting_structure": "a calculated one, made by putting other elements into a structure from the Materials Project or the Crystallography Open Database and relaxing it with the learned potential PET-OMat"}, "ground_state": {"method": "r²SCAN", "program": "dft", "energy_above_hull_meV_per_atom": 59, "magnetic_order": "antiferromagnetic"}, "notes_on_the_results": {"notes": ["The anisotropy is not settled, since the spins' response to spin–orbit coupling could not be solved.", "The remaining notes are on the crystal's structure and ground state.", "Another structure of this formula, one from Alexandria in space group C2/m, lies 20 meV per atom below the crystal."]}, "run_times": {"this_calculation": ["r²SCAN single point with force-theorem magnetic anisotropy, stopped by an error (3 atoms, 675 k-points, spin-polarised): 11 s on 16 vCPUs (AMD EPYC)."]}}